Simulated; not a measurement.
{"series": "Ions by the loss of OH from MF2(OH)2, in the gas", "what_changes": "the central atom, M", "about": "These values are gathered from the members' own records, and the series may have further members that aren't given here. A pair of members is compared in the methods that have both. The methods disagree on it if two put it in opposite orders, each by more than any stated margin, and it's otherwise too close to tell if one is within that margin. Signs are counted likewise. A percentage is null where the mean size is within the margin. Agreement between methods doesn't show that they're right.", "quantities": [{"quantity": "the threshold at 0 K of dissociative attachment, with the electron on what is lost, in eV", "methods_and_checks": ["A threshold is the least energy that an electron has to bring for the parts at rest, with no barrier or resonance calculated, and a negative one means that the step gives out energy. Single points in PySCF, in a triple-zeta basis with diffuse functions (quadruple zeta for CCSD(T)), on ωB97X-D3(BJ) structures, with a shared spin–orbit shift and, unless the value is vertical, zero-point energy. A member may never have been made. Each ion has the lowest form that any start reached. Other isomers weren't searched for, and may lie lower. Thresholds of attachment aren't checked against measurements."], "members": [{"member": "e⁻ + TiF2(OH)2 → TiF2(OH) + OH⁻", "ωB97M-V": 2.69, "PBE0-D3(BJ)": 2.84, "r²SCAN-D4": 3.11, "B2GP-PLYP-D3(BJ)": 2.82, "CCSD(T)": 2.83}, {"member": "e⁻ + ZrF2(OH)2 → ZrF2(OH) + OH⁻", "ωB97M-V": 3.78, "PBE0-D3(BJ)": 3.76, "r²SCAN-D4": 3.75, "B2GP-PLYP-D3(BJ)": 3.77, "CCSD(T)": 3.76}, {"member": "e⁻ + HfF2(OH)2 → HfF2(OH) + OH⁻", "ωB97M-V": 4.06, "PBE0-D3(BJ)": 3.99, "r²SCAN-D4": 3.99, "B2GP-PLYP-D3(BJ)": 4.02, "CCSD(T)": 3.99}, {"member": "e⁻ + SiF2(OH)2 → SiF2(OH) + OH⁻", "ωB97M-V": 4.24, "PBE0-D3(BJ)": 4.1, "r²SCAN-D4": 4.05, "B2GP-PLYP-D3(BJ)": 4.13, "CCSD(T)": 4.2}, {"member": "e⁻ + GeF2(OH)2 → GeF2(OH) + OH⁻", "ωB97M-V": 2.67, "PBE0-D3(BJ)": 2.69, "r²SCAN-D4": 2.62, "B2GP-PLYP-D3(BJ)": 2.71, "CCSD(T)": 2.81}, {"member": "e⁻ + SnF2(OH)2 → SnF2(OH) + OH⁻", "ωB97M-V": 1.95, "PBE0-D3(BJ)": 1.95, "r²SCAN-D4": 1.88, "B2GP-PLYP-D3(BJ)": 1.93, "CCSD(T)": 2.05}], "agreement": {"margin": 0.05, "all methods": {"on_each_member's_sign": {"agree": 6, "disagree": 0}, "on_each_pair's_order": {"agree": 14, "disagree": 0, "too_close_to_tell": 1}}, "PBE0-D3(BJ) against ωB97M-V": {"on_each_member's_sign": {"agree": 6, "disagree": 0}, "on_each_pair's_order": {"agree": 14, "disagree": 0, "too_close_to_tell": 1}, "mean_difference": -0.01, "mean_absolute_difference_as_percent_of_the_mean_size": 2.1, "mean_absolute_difference_in_changes_between_members_as_percent_of_their_mean_size": 10.4}, "r²SCAN-D4 against ωB97M-V": {"on_each_member's_sign": {"agree": 6, "disagree": 0}, "on_each_pair's_order": {"agree": 14, "disagree": 0, "too_close_to_tell": 1}, "mean_difference": 0.00167, "mean_absolute_difference_as_percent_of_the_mean_size": 4.3, "mean_absolute_difference_in_changes_between_members_as_percent_of_their_mean_size": 19.1}, "B2GP-PLYP-D3(BJ) against ωB97M-V": {"on_each_member's_sign": {"agree": 6, "disagree": 0}, "on_each_pair's_order": {"agree": 14, "disagree": 0, "too_close_to_tell": 1}, "mean_difference": -0.00167, "mean_absolute_difference_as_percent_of_the_mean_size": 1.8, "mean_absolute_difference_in_changes_between_members_as_percent_of_their_mean_size": 8.7}, "CCSD(T) against ωB97M-V": {"on_each_member's_sign": {"agree": 6, "disagree": 0}, "on_each_pair's_order": {"agree": 14, "disagree": 0, "too_close_to_tell": 1}, "mean_difference": 0.0417, "mean_absolute_difference_as_percent_of_the_mean_size": 2.6, "mean_absolute_difference_in_changes_between_members_as_percent_of_their_mean_size": 10.2}}}, {"quantity": "the threshold at 0 K of dissociative ionisation, in eV", "methods_and_checks": ["A threshold is the least energy that an electron has to bring for the parts at rest, with no barrier or resonance calculated, and a negative one means that the step gives out energy. Single points in PySCF, in a triple-zeta basis with diffuse functions (quadruple zeta for CCSD(T)), on ωB97X-D3(BJ) structures, with a shared spin–orbit shift and, unless the value is vertical, zero-point energy. A member may never have been made. Each ion has the lowest form that any start reached. Other isomers weren't searched for, and may lie lower. The check that follows covers only the members that are marked as within it. On 16 measured thresholds of dissociative ionisation (of halomethanes, three hydrides and three carbonyls), ωB97M-V is off by a mean of 0.25 eV (2.1%), which passes the limit of 3% that was set beforehand, as do its trends."], "members": [{"member": "e⁻ + TiF2(OH)2 → TiF2(OH)⁺ + OH + 2 e⁻", "ωB97M-V": 13.11, "PBE0-D3(BJ)": 13.03, "r²SCAN-D4": 13.05, "B2GP-PLYP-D3(BJ)": 13.14, "CCSD(T)": 13.26}, {"member": "e⁻ + ZrF2(OH)2 → ZrF2(OH)⁺ + OH + 2 e⁻", "ωB97M-V": 12.79, "PBE0-D3(BJ)": 12.66, "r²SCAN-D4": 12.65, "B2GP-PLYP-D3(BJ)": 12.86, "CCSD(T)": 12.9}, {"member": "e⁻ + HfF2(OH)2 → HfF2(OH)⁺ + OH + 2 e⁻", "ωB97M-V": 13.17, "PBE0-D3(BJ)": 13.02, "r²SCAN-D4": 13.07, "B2GP-PLYP-D3(BJ)": 13.21, "CCSD(T)": 13.22}, {"member": "e⁻ + SiF2(OH)2 → SiF2(OH)⁺ + OH + 2 e⁻", "ωB97M-V": 14.06, "PBE0-D3(BJ)": 14.02, "r²SCAN-D4": 14.03, "B2GP-PLYP-D3(BJ)": 14.07, "CCSD(T)": 14.18}, {"member": "e⁻ + GeF2(OH)2 → GeF2(OH)⁺ + OH + 2 e⁻", "ωB97M-V": 13.61, "PBE0-D3(BJ)": 13.52, "r²SCAN-D4": 13.55, "B2GP-PLYP-D3(BJ)": 13.63, "CCSD(T)": 13.73}, {"member": "e⁻ + SnF2(OH)2 → SnF2(OH)⁺ + OH + 2 e⁻", "ωB97M-V": 13.05, "PBE0-D3(BJ)": 12.93, "r²SCAN-D4": 12.96, "B2GP-PLYP-D3(BJ)": 13.06, "CCSD(T)": 13.16}], "agreement": {"margin": 0.05, "all methods": {"on_each_member's_sign": {"agree": 6, "disagree": 0}, "on_each_pair's_order": {"agree": 14, "disagree": 0, "too_close_to_tell": 1}}, "PBE0-D3(BJ) against ωB97M-V": {"on_each_member's_sign": {"agree": 6, "disagree": 0}, "on_each_pair's_order": {"agree": 14, "disagree": 0, "too_close_to_tell": 1}, "mean_difference": -0.102, "mean_absolute_difference_as_percent_of_the_mean_size": 0.8, "mean_absolute_difference_in_changes_between_members_as_percent_of_their_mean_size": 9.0}, "r²SCAN-D4 against ωB97M-V": {"on_each_member's_sign": {"agree": 6, "disagree": 0}, "on_each_pair's_order": {"agree": 14, "disagree": 0, "too_close_to_tell": 1}, "mean_difference": -0.08, "mean_absolute_difference_as_percent_of_the_mean_size": 0.6, "mean_absolute_difference_in_changes_between_members_as_percent_of_their_mean_size": 8.7}, "B2GP-PLYP-D3(BJ) against ωB97M-V": {"on_each_member's_sign": {"agree": 6, "disagree": 0}, "on_each_pair's_order": {"agree": 15, "disagree": 0}, "mean_difference": 0.03, "mean_absolute_difference_as_percent_of_the_mean_size": 0.2, "mean_absolute_difference_in_changes_between_members_as_percent_of_their_mean_size": 4.9}, "CCSD(T) against ωB97M-V": {"on_each_member's_sign": {"agree": 6, "disagree": 0}, "on_each_pair's_order": {"agree": 14, "disagree": 0, "too_close_to_tell": 1}, "mean_difference": 0.11, "mean_absolute_difference_as_percent_of_the_mean_size": 0.8, "mean_absolute_difference_in_changes_between_members_as_percent_of_their_mean_size": 6.7}}}, {"quantity": "the threshold at 0 K of dissociative attachment, with the electron on what remains, in eV", "methods_and_checks": ["A threshold is the least energy that an electron has to bring for the parts at rest, with no barrier or resonance calculated, and a negative one means that the step gives out energy. Single points in PySCF, in a triple-zeta basis with diffuse functions (quadruple zeta for CCSD(T)), on ωB97X-D3(BJ) structures, with a shared spin–orbit shift and, unless the value is vertical, zero-point energy. A member may never have been made. Each ion has the lowest form that any start reached. Other isomers weren't searched for, and may lie lower. Thresholds of attachment aren't checked against measurements."], "members": [{"member": "e⁻ + TiF2(OH)2 → TiF2(OH)⁻ + OH", "note": "In the reference determinant of CCSD(T), TiF2(OH)⁻ is a mixture of spins (⟨S²⟩ is 0.56, against 0.00 for a pure singlet), which makes CCSD(T) less sure.", "ωB97M-V": 3.69, "PBE0-D3(BJ)": 3.86, "r²SCAN-D4": 4.15, "B2GP-PLYP-D3(BJ)": 3.97, "CCSD(T)": 3.97}, {"member": "e⁻ + ZrF2(OH)2 → ZrF2(OH)⁻ + OH", "ωB97M-V": 4.76, "PBE0-D3(BJ)": 4.69, "r²SCAN-D4": 4.76, "B2GP-PLYP-D3(BJ)": 4.76, "CCSD(T)": 4.69}, {"member": "e⁻ + HfF2(OH)2 → HfF2(OH)⁻ + OH", "ωB97M-V": 4.82, "PBE0-D3(BJ)": 4.7, "r²SCAN-D4": 4.83, "B2GP-PLYP-D3(BJ)": 4.81, "CCSD(T)": 4.73}, {"member": "e⁻ + SiF2(OH)2 → SiF2(OH)⁻ + OH", "ωB97M-V": 3.78, "PBE0-D3(BJ)": 3.77, "r²SCAN-D4": 3.88, "B2GP-PLYP-D3(BJ)": 3.92, "CCSD(T)": 3.95}, {"member": "e⁻ + GeF2(OH)2 → GeF2(OH)⁻ + OH", "ωB97M-V": 1.0, "PBE0-D3(BJ)": 1.05, "r²SCAN-D4": 1.06, "B2GP-PLYP-D3(BJ)": 1.15, "CCSD(T)": 1.25}, {"member": "e⁻ + SnF2(OH)2 → SnF2(OH)⁻ + OH", "ωB97M-V": -0.09, "PBE0-D3(BJ)": -0.09, "r²SCAN-D4": -0.07, "B2GP-PLYP-D3(BJ)": -0.11, "CCSD(T)": 0.04}], "agreement": {"margin": 0.05, "all methods": {"on_each_member's_sign": {"agree": 5, "disagree": 0, "too_close_to_tell": 1}, "on_each_pair's_order": {"agree": 13, "disagree": 1, "too_close_to_tell": 1}}, "PBE0-D3(BJ) against ωB97M-V": {"on_each_member's_sign": {"agree": 6, "disagree": 0}, "on_each_pair's_order": {"agree": 13, "disagree": 1, "too_close_to_tell": 1}, "mean_difference": 0.00333, "mean_absolute_difference_as_percent_of_the_mean_size": 2.3, "mean_absolute_difference_in_changes_between_members_as_percent_of_their_mean_size": 5.1}, "r²SCAN-D4 against ωB97M-V": {"on_each_member's_sign": {"agree": 6, "disagree": 0}, "on_each_pair's_order": {"agree": 14, "disagree": 1}, "mean_difference": 0.108, "mean_absolute_difference_as_percent_of_the_mean_size": 3.6, "mean_absolute_difference_in_changes_between_members_as_percent_of_their_mean_size": 7.3}, "B2GP-PLYP-D3(BJ) against ωB97M-V": {"on_each_member's_sign": {"agree": 6, "disagree": 0}, "on_each_pair's_order": {"agree": 13, "disagree": 0, "too_close_to_tell": 2}, "mean_difference": 0.09, "mean_absolute_difference_as_percent_of_the_mean_size": 3.3, "mean_absolute_difference_in_changes_between_members_as_percent_of_their_mean_size": 5.9}, "CCSD(T) against ωB97M-V": {"on_each_member's_sign": {"agree": 5, "disagree": 0, "too_close_to_tell": 1}, "on_each_pair's_order": {"agree": 13, "disagree": 0, "too_close_to_tell": 2}, "mean_difference": 0.112, "mean_absolute_difference_as_percent_of_the_mean_size": 5.5, "mean_absolute_difference_in_changes_between_members_as_percent_of_their_mean_size": 7.9}}}]}